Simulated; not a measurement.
{"formula": "Sr2IrSbN", "space_group": "P4/mmm", "property": "electric field gradients and quadrupole couplings", "method": {"name": "r²SCAN+rVV10", "program": "dft", "known_error": "These runs use's own PAW data, which differ from the ground state's."}, "notes": ["The gradients are for atoms at rest. Vzz is the tensor's principal value of largest size. A coupling is the size of eQVzz/h, for the isotope's tabulated quadrupole moment Q (Stone, IAEA, INDC(NDS)-0833, 2021).", "Spin–orbit coupling is left out, which can move the gradients at and beside Ir and Sb. In our tests it moved some heavy elements' by next to nothing, and Bi's in Bi₂Se₃ by over half."], "caution": "Some of these results are doubtful; see the notes after them.", "structure": {"cell": {"a": 5.707, "c": 3.702}, "sites": [["Sr", "2e", 0, 0.5, 0.5], ["Ir", "1a", 0, 0, 0], ["Sb", "1c", 0.5, 0.5, 0], ["N", "1b", 0, 0, 0.5]], "relaxed_in": "r²SCAN+rVV10", "starting_structure": "a calculated one from the Alexandria database"}, "values": {"sites": {"Sr": {"Vzz_1e21_V_per_m2": 3.02, "asymmetry": 0.9, "isotope": "87Sr", "quadrupole_coupling_size_MHz": 22.3, "highest_NQR_line_MHz": 3.46}, "Ir": {"Vzz_1e21_V_per_m2": -61.0, "asymmetry": 0.0, "Vzz_axis": "along c (towards a neighbouring N)", "isotope": "191Ir", "quadrupole_coupling_size_MHz": 1203, "highest_NQR_line_MHz": 602}, "Sb": {"Vzz_1e21_V_per_m2": 36.2, "asymmetry": 0.0, "isotope": "121Sb", "quadrupole_coupling_size_MHz": 475, "highest_NQR_line_MHz": 142}, "N": {"Vzz_1e21_V_per_m2": -6.13, "asymmetry": 0.0, "isotope": "14N", "quadrupole_coupling_size_MHz": 3.03, "highest_NQR_line_MHz": 2.27}}}, "ground_state": {"method": "r²SCAN+rVV10", "program": "dft", "energy_above_hull_meV_per_atom": 76, "magnetic_order": "none"}, "notes_on_the_results": {"notes": ["By Löwdin's projections in the DFT code, Ir's d orbitals hold 7.73 electrons, and dxy + dx²−y² − (dxz + dyz)/2 − dz² is +1.08, with z along the axis of Vzz. These counts move charge from anions to cations, so they compare only between sites with like neighbours, and to about 0.03 electron. A positive imbalance makes Vzz more positive, but uneven p orbitals, which aren't counted, often outweigh it.", "The gradient at Ir is less sure than the known error says.", "At Sr, Sb and N, a coarser mesh of k-points may change the gradient by up to a quarter, or by 0.04 × 10²¹ V/m² where it is small.", "Where the asymmetry is near 1, Vzz's sign and axis say little."]}, "run_times": {"this_property": ["r²SCAN+rVV10 single point with electric field gradients (5 atoms, 3,200 k-points): 36 s on 4 vCPUs (Intel Xeon).", "r²SCAN+rVV10 single point with electric field gradients on a coarser k-mesh as a check (5 atoms, 1,536 k-points): 48 s on 4 vCPUs (Intel Xeon).", "r²SCAN+rVV10 single point (5 atoms, 720 k-points): 30 s on 4 vCPUs (Intel Xeon).", "Together these used 7.6 vCPU-minutes."]}}